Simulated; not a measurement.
{"formula": "Ca3BN3", "space_group": "P4/mmm", "property": "point defect", "of": {"defect": "Ca vacancy", "site": ["Ca", "2h", 0.5, 0.5, 0.2771]}, "method": {"name": "r²SCAN supercell at one k-point, searched from several starting structures in PBEsol, corrected for its size, and set against HSE06's band edges", "program": "VASP 6.6.1, with our DFT code for the band edges and the permittivity, and pydefect 0.10.1 for the correction", "known_error": "This sort of defect wasn't checked systematically, but donors' levels deeper than 0.1 eV were 0.4 eV from measured ones on average, and anion vacancies' 0.6 eV; formation energies were 0.5 eV off for Schottky and Frenkel pairs, nearly all in halides, and a like calculation of neutral oxygen vacancies was 0.8 eV off."}, "notes": ["At a charge of 0 or above, the vacancy's holes can bond the anions around it in many ways. So further starting structures brought those anions together, or moved one towards the empty site. The most promising new structures, if any, were also relaxed in r²SCAN, and count where it finds them clearly lower. A still lower one isn't ruled out.", "N₂ is taken as no richer than at 1000 K and 1 bar, and all else is at 0 K."], "caution": "Some of these results are doubtful; see the notes after them.", "structure": {"cell": {"a": 3.548, "c": 8.108}, "sites": [["Ca", "1a", 0, 0, 0], ["Ca", "2h", 0.5, 0.5, 0.2771], ["B", "1b", 0, 0, 0.5], ["N", "1c", 0.5, 0.5, 0], ["N", "2g", 0, 0, 0.334]], "relaxed_in": "r²SCAN", "starting_structure": "a measured one from the Crystallography Open Database"}, "values": {"host_band_gap_eV": 1.33, "stable_charges": [0, -1, -2], "transition_levels": [{"charges": "0/-1", "above_valence_band_eV": 0.05, "below_conduction_band_eV": 1.28, "kind": "shallow acceptor"}, {"charges": "-1/-2", "above_valence_band_eV": 0.2, "below_conduction_band_eV": 1.13, "kind": "shallow acceptor"}], "formation_energy_with_fermi_level_at_valence_band_top_eV": {"0": 3.13, "-1": 3.18, "-2": 3.38}, "formation_energy_with_fermi_level_in_mid_gap_eV": 2.05, "growth_for_these_energies": {"favours_the_defect": "most", "chemical_potentials_from_elements_at_0_K_eV": {"Ca": -1.15}, "in_equilibrium_with": ["N₂ gas at 1000 K and 1 bar", "solid Ca₃B₂N₄ from the Materials Project"]}, "opposite_growth": {"chemical_potentials_from_elements_at_0_K_eV": {"Ca": 0.0}, "in_equilibrium_with": ["elemental Ca"], "adds_to_formation_energy_eV": 1.15}}, "ground_state": {"method": "r²SCAN", "program": "our DFT code", "energy_above_hull_meV_per_atom": 0, "magnetic_order": "none"}, "notes_on_the_results": {"notes": ["Charges from +2 to −2 were calculated, in a supercell of 56 atoms whose images lie 10.0 Å apart. There, at one mean-value k-point, away from Γ, VASP relaxed 22 defect structures with PBEsol, and then, with r²SCAN, the best at each charge that the defect held. A relaxation stops, often at its first step in the second functional, once it is predicted to gain under 4 meV more in the first or 8 meV in the second, and that gain is counted. One that runs out of steps may have up to 50 meV left. The size correction (after Kumagai and Oba) uses a static permittivity of 14.7 to 16.2 by axis. Of two sites it is on the one that is lowest at a charge of −2, by 1.59 eV in PBEsol. Its other charges were started only there, and on another site its levels may differ.", "Aligned by the mean electrostatic potential, HSE06's valence-band top lies 0.38 eV below r²SCAN's, and its conduction-band bottom 0.08 eV above r²SCAN's, whose gap is 0.87 eV with the supercell's settings. Unless it is said below, a deep level stays put while those edges move, so its depth changes by that edge's shift.", "The level (0/−1) is shallow: no deeper state of its hole was found by a search that began in PBEsol, and a hydrogen-like model with a calculated band mass of 0.88 free-electron masses binds it by roughly 0.049 eV. The level (−1/−2) is shallow: no deeper state of its hole was found by a search that began in PBEsol, and a hydrogen-like model with a calculated band mass of 0.88 free-electron masses binds it by roughly 0.2 eV.", "At a charge of −2, its 5 nearest N (at first 2.25 to 2.55 Å away) move about 0.2 Å outwards.", "With the Fermi level at the valence-band top, the formation energy is 4.93 eV at a charge of +2 and 4.63 eV at +1. By these runs those charges are never stable, and in a larger cell the defect may not keep them.", "The remaining notes are on the crystal's structure and ground state.", "At its size, the gap in r²SCAN is typically 20 to 40% too narrow, by our tests, and can be under half the real one."]}, "run_times": {"this_property": ["Our DFT code, r²SCAN single point (7 atoms, 100 k-points): 6 s on 4 vCPUs (AMD EPYC).", "Our DFT code, HSE06 single point (7 atoms, 144 k-points): 15 s on 16 vCPUs (AMD EPYC).", "Our DFT code, r²SCAN single point with band energies (7 atoms, 216 k-points, bands at 4 k-points): 6 s on 4 vCPUs (AMD EPYC).", "Our DFT code, r²SCAN DFPT Γ-point phonons, permittivity and Born charges with their ground state (7 atoms, 216 k-points, further k-points of its own for the field's response): 26 s on 16 vCPUs (AMD EPYC).", "pydefect, finite-size charge corrections, 20 runs: 2 to 4 s each on 4 vCPUs (AMD EPYC), summing to 56 s.", "Its runs, timed or not, include those on the perfect crystal, and any on an element, but not those behind its hull of competing phases."]}}